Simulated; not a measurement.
{"formula": "Y2Ni2Au", "space_group": "P4/mbm", "property": "electric field gradients and quadrupole couplings", "method": {"name": "r²SCAN", "program": "our DFT code", "known_error": "These runs use's own PAW data, which differ from the ground state's."}, "notes": ["The gradients are for atoms at rest. Vzz is the tensor's principal value of largest size. A coupling is the size of eQVzz/h, for the isotope's tabulated quadrupole moment Q (Stone, IAEA, INDC(NDS)-0833, 2021).", "Spin–orbit coupling is left out, which can move the gradients at and beside Au. In our tests it moved some heavy elements' by next to nothing, and Bi's in Bi₂Se₃ by over half."], "caution": "Some of these results are doubtful; see the notes after them.", "values": {"sites": {"Y": {"Vzz_1e21_V_per_m2": 3.65, "asymmetry": 0.74}, "Ni": {"Vzz_1e21_V_per_m2": 6.15, "asymmetry": 0.11, "isotope": "61Ni", "quadrupole_coupling_size_MHz": 24.1, "highest_NQR_line_MHz": 12.1}, "Au": {"Vzz_1e21_V_per_m2": 25.5, "asymmetry": 0.0, "Vzz_axis": "along c", "isotope": "197Au", "quadrupole_coupling_size_MHz": 338, "highest_NQR_line_MHz": 169}}}, "structure": {"cell": {"a": 7.149, "c": 3.677}, "sites": [["Y", "4g", 0.1808, 0.6808, 0], ["Ni", "4h", 0.3831, 0.8831, 0.5], ["Au", "2b", 0, 0, 0.5]], "relaxed_in": "r²SCAN", "starting_structure": "a calculated one from the Alexandria database"}, "ground_state": {"method": "r²SCAN", "program": "our DFT code", "energy_above_hull_meV_per_atom": 60, "magnetic_order": "none"}, "notes_on_the_results": {"notes": ["By Löwdin's projections in our DFT code, Au's d orbitals hold 9.63 electrons, and dxy + dx²−y² − (dxz + dyz)/2 − dz² is −0.03, with z along the axis of Vzz. These counts move charge from anions to cations, so they compare only between sites with like neighbours, and to about 0.03 electron. A positive imbalance makes Vzz more positive, but uneven p orbitals, which aren't counted, often outweigh it.", "The gradient at Au is less sure than the known error says. Those of linear gold(I) were 11 to 38% too small, and those of square-planar gold(III) up to 1.9 mm/s off, most of all where the measured one is near zero.", "The gradient at Ni is less sure than the known error says. In our repeats of gradients over 0.3 × 10²¹ V/m² that passed our other checks, our DFT code's and VASP's sizes differed by over a quarter at 17 of 48 sites of Ni, against 4% of the sites of most other elements.", "At Y and Ni, a coarser mesh of k-points may change the gradient by up to a quarter, or by 0.04 × 10²¹ V/m² where it is small.", "The remaining notes are on the crystal's structure and ground state.", "Another structure of this formula, one from Alexandria in space group Cmmm, lies 43 meV per atom below the crystal."]}, "run_times": {"this_property": ["Our DFT code, r²SCAN single point with electric field gradients (10 atoms, 2,106 k-points): 2.2 min on 4 vCPUs (Intel Xeon).", "Our DFT code, r²SCAN single point with electric field gradients on a coarser k-mesh as a check (10 atoms, 980 k-points): 31 s on 4 vCPUs (Intel Xeon).", "Our DFT code, r²SCAN single point (10 atoms, 450 k-points): 26 s on 4 vCPUs (Intel Xeon).", "Together these used 13 vCPU-minutes."]}}